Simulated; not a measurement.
{"formula": "BaV6O11", "space_group": "Cc", "property": "relaxed structure and ground state", "method": {"name": "PBE+U (U = 2.4 eV on V)", "program": "dft", "in_general": "The crystal is relaxed with density functional theory in a plane-wave PAW code, using PBE+U, with spin. That is PBE, a GGA functional, with Dudarev's U of 2.4 eV on V, 2.8 eV on Cr, 3.9 eV on Mn, 3.5 eV on Fe, 3.32 eV on Co, 6.2 eV on Ni, 4.38 eV on Mo and 6.2 eV on W. DFT starts from a learned potential's guess (PET-MAD or PET-OMat) where that lies near the starting structure, and from the starting structure too where the guess goes far. A few collinear magnetic orders are tried wherever a moment survives, and the relaxation keeps the starting symmetry unless such an order, or an order of the orbitals, lowers it. All this is at 0 K, for perfectly ordered crystals, without zero-point energy, spin–orbit coupling or long-range dispersion forces. Each U acts on the metal's d orbitals, made orthogonal to its neighbours' orbitals. The values are those that Wang et al. use (2021, Sci. Rep. 11, 15496), but we refitted V's, Cr's and Fe's to measured enthalpies, since theirs act on other orbitals and are too strong on these. With a U the d electrons can settle in several states. So where a magnetic ion's electrons have a choice of orbitals, or a magnet has little or no gap, the DFT code searches for the lowest state within the cell. Where its orbitals have less symmetry than the crystal, the atoms are free to follow.", "caveats": ["The reference energies of O₂, F₂, Cl₂ and each metal with a U, and most values of U, were fitted to measured formation enthalpies, which may have included this crystal's."]}, "caution": "Some of these results are doubtful; see the notes after them.", "structure": {"cell": {"a": 5.888, "b": 10.22, "c": 13.444, "beta": 90.12}, "sites": [["Ba", "4a", 0, 0.1646, 0], ["V", "4a", 0.0002, 0.0006, 0.7499], ["V", "4a", 0.0009, 0.4982, 0.1028], ["V", "4a", 0.2498, 0.2509, 0.7493], ["V", "4a", 0.2511, 0.2497, 0.2493], ["V", "4a", 0.4984, 0.0009, 0.397], ["V", "4a", 0.5, 0.3323, 0.9979], ["O", "4a", 0.001, 0.3527, 0.5], ["O", "4a", 0.0081, 0.3254, 0.1715], ["O", "4a", 0.0103, 0.1633, 0.3336], ["O", "4a", 0.2229, 0.4247, 0.9973], ["O", "4a", 0.2379, 0.0839, 0.8261], ["O", "4a", 0.2399, 0.087, 0.1732], ["O", "4a", 0.2605, 0.4131, 0.3255], ["O", "4a", 0.2652, 0.4164, 0.6726], ["O", "4a", 0.2753, 0.0762, 0.501], ["O", "4a", 0.49, 0.3362, 0.1657], ["O", "4a", 0.4931, 0.1744, 0.3284]], "relaxed_in": "PBE+U (U = 2.4 eV on V)", "starting_structure": "a calculated one from the Materials Project", "before_relaxation": {"space_group": "P6_3/mmc", "cell": {"a": 5.818, "c": 13.258}, "sites": [["Ba", "2c", "1/3", "2/3", 0.25], ["V", "2d", "1/3", "2/3", 0.75], ["V", "4e", 0, 0, 0.1467], ["V", "6g", 0.5, 0, 0], ["O", "4f", "1/3", "2/3", 0.5859], ["O", "6h", 0.8505, 0.701, 0.25], ["O", "12k", 0.1703, 0.3406, 0.0788]]}}, "values": {"volume_Å3_per_atom": 11.24, "density_g_per_cm3": 5.08, "formation_energy_eV_per_atom": -2.596, "band_gap_eV": 0.62, "least_direct_gap_eV": 0.62, "magnetic_order": "ferromagnetic", "net_spin_moment_μB_per_formula_unit": 10.0, "largest_atomic_spin_moment_μB": 1.52}, "notes_on_the_results": {"notes": ["Relaxed BaV₆O₁₁: space group Cc, which is within 0.1 Å of space group C2/c, 36 atoms in the primitive cell, 11.24 Å³ per atom, 5.08 g/cm³", "The crystal began in space group P6_3/mmc with 36 atoms in the primitive cell, and lost some of that symmetry.", "Neighbours: Ba has 12 O at 2.83 to 2.96 Å [BaO₁₂ anticuboctahedron]. V1 and V4 have 6 O at 1.93 to 2.02 Å [VO₆ octahedron, angles 84 to 96°]. V2, V3 and V5 have 6 O at 1.98 to 2.10 Å [VO₆ octahedron, angles 79 to 101°]. V6 has 5 O (3 at 1.87 to 1.89 and 2 at 2.21 to 2.26 Å) [VO₅ trigonal bipyramid]. O1, O4 and O9 have 3 V at 1.87 to 2.07 Å and 2 Ba at 2.94 to 2.96 Å. O2, O5, O6, O7, O8 and O11 have 3 V at 1.93 to 2.03 Å and 1 Ba at 2.83 to 2.85 Å. O3 and O10 have 4 V at 2.01 to 2.26 Å. The shortest V–V distance is 2.77 Å and Ba–V 3.40 Å.", "Formation energy: −2.596 eV per atom, from bcc Ba (space group Im-3m), V's fitted energy and O₂'s fitted energy.", "Magnetism: ferromagnetic, with a net moment of 10.00 μB per formula unit (μ₀M = 0.576 T). The moments within atomic spheres, whose radii are about 0.4 of each atom's shortest bond and so grow with it, are V6 1.47, V2 1.52, V5 1.50, V1 0.98, V3 1.47, V4 0.97, O1 −0.04, O4 −0.05, O9 −0.05, O2 −0.05, O11 −0.05, O6 −0.04, O7 −0.04, O8 −0.05, O5 −0.05 μB.", "This is the lowest state found from 52 collinear starts. On the structure relaxed from parallel spins, rougher runs with fewer k-points give the states these energies in meV per V, by the share of pairs that are opposed: parallel, 0; none of V2–V5 at 2.77 Å, all of V3–V4 at 2.94 Å, none of V1–V4 at 2.95 Å, none of V5–V6 at 3.66 Å and none of V2–V6 at 3.68 Å, +5.7; none of V2–V5 at 2.77 Å, all of V3–V4 at 2.94 Å, all of V1–V4 at 2.95 Å, none of V5–V6 at 3.66 Å and none of V2–V6 at 3.68 Å, +10.4; all of V2–V5 at 2.77 Å, none of V3–V4 at 2.94 Å, none of V1–V4 at 2.95 Å, none of V5–V6 at 3.66 Å and all of V2–V6 at 3.68 Å, +15.3. With each relaxed and with the full k-points, the best other state lies 3.4 meV per V higher. The list leaves out further states, from +10.5 up.", "Occupations of the d shells' natural orbitals, out of 1 for each spin, with U = 2.4 eV on V: V6, majority 0.97, 0.96, 0.30, 0.27, 0.22 and minority 0.19 × 2, 0.16, 0.07, 0.06; V2, majority 0.95, 0.94, 0.28 × 2, 0.16 and minority 0.21, 0.20, 0.09, 0.07 × 2; V5, majority 0.95, 0.91, 0.30, 0.28, 0.15 and minority 0.22, 0.21, 0.09, 0.08, 0.07; V1, majority 0.98, 0.38, 0.35, 0.29, 0.23 and minority 0.30, 0.28, 0.16, 0.13, 0.10. Other sites are left out.", "These electrons may settle in several states, and this is the lowest that a search found in this cell. Their orbitals have less symmetry than the starting structure, and the atoms were free to follow. A run that starts from free atoms' orbitals, with high parallel spins, ends instead in a metal. That lies 7 meV per atom above the lowest state that a search of the orbitals finds, with both on a starting guess that a learned potential had relaxed and DFT hadn't.", "Band gap (PBE+U): 0.62 eV, direct, at a point near k = (0.55, 0, −0.07). Both edges belong to the majority spin. The conduction bands are as low at a point near k = (0.56, 0, −0.32), to within 0.01 eV. Here k is in the reciprocal axes of the conventional cell."]}, "run_times": {"this_calculation": ["The learned potential PET-OMat, first guess at the structure, which DFT may not use (36 atoms): 14 s on 4 vCPUs (Intel Xeon).", "PBE+U single point, 6 runs (36 atoms): from 38 s (32 k-points, spin-polarised) to 1.9 min (24 k-points, spin-polarised) on 4 vCPUs (Intel Xeon), summing to 6.2 min.", "PBE+U single point, 55 runs (spin-polarised): from 16 s (36 atoms, 30 k-points, light settings) to 2.4 min (72 atoms, 20 k-points, light settings) on 16 vCPUs, summing to 46 min.", "PBE+U search for the lowest filling of the orbitals (36 atoms, 18 k-points, spin-polarised, light settings): 6.7 min on 16 vCPUs (AMD EPYC).", "PBE+U search for the lowest filling of the orbitals, 2 runs (36 atoms, 9 k-points, spin-polarised, light settings): 81 s to 18 min each on 4 vCPUs (Intel Xeon).", "PBE+U relaxation, 7 runs (36 atoms, spin-polarised): from 75 s (120 k-points, 2 steps) to 4.8 min (50 k-points, 9 steps) on 16 vCPUs (AMD EPYC), summing to 19 min.", "PBE+U single point with band energies, 3 runs (36 atoms, 120 k-points, spin-polarised): from 65 s (bands at 26 k-points) to 3.8 min (bands at 105 k-points) on 16 vCPUs, summing to 6.1 min.", "Together these used 22 vCPU-hours."]}}